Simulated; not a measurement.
{"formula": "AgBiSCl2", "space_group": "Cmcm", "property": "refractive index and optical absorption", "method": {"name": "r²SCAN by independent particles, moved to HSE06's gap, without excitons, local fields, phonons or spin–orbit coupling", "program": "dft", "known_error": "In our tests on 54 crystals with direct gaps over 1.2 eV, it missed the refractive index measured below the gap by 3% on average, while Abbe numbers were about a quarter too high, and absorption near the edge was often only half the measured."}, "notes": ["If p, d or f levels of Bi form a band edge, spin–orbit coupling mixes them, which can brighten a weak or forbidden transition, though not one that parity forbids, and can shrink the spread between polarisations.", "The onsets share the error of HSE06's gap. In our tests on 56 compounds of Tl, Pb or Bi, HSE06 without spin–orbit coupling missed the measured gap by 0.5 eV on average, and was usually too wide.", "Coordinates of k are in the reciprocal axes of the conventional cell.", "The remaining notes are on the crystal's structure and ground state.", "r²SCAN puts Cu's and Ag's filled d levels too high, so such a compound's gap is typically 1 to 2 eV too narrow, and can close.", "With spin–orbit coupling a gap in r²SCAN is usually too narrow, so it needn't be nearer the real one than the gap without."], "caution": "Some of these results are doubtful; see the notes after them.", "structure": {"cell": {"a": 4.022, "b": 13.846, "c": 8.741}, "sites": [["Ag", "4a", 0, 0, 0], ["Bi", "4c", 0, 0.2911, 0.25], ["S", "4c", 0, 0.9186, 0.25], ["Cl", "8f", 0, 0.3427, 0.5614]], "relaxed_in": "r²SCAN", "starting_structure": "a measured one from the Crystallography Open Database"}, "values": {"refractive_index_at_long_wavelengths": 2.48, "electronic_permittivity": 6.15, "refractive_index_at_589_nm": 2.67, "refractive_index_at_589_nm_by_polarisation": {"along a": 2.76, "along b": 2.63, "along c": 2.62}, "birefringence_at_long_wavelengths": 0.107, "birefringence_at_589_nm": 0.143, "abbe_number": null, "onset_of_direct_absorption_at_1_per_μm_eV": 2.66, "onset_above_band_gap_eV": 0.7, "onset_of_direct_absorption_at_10_per_μm_eV": 3.29, "direct_absorption_at_589_nm_per_μm": 0.082, "efficiency_of_an_ideal_solar_cell_0.5_μm_thick_by_direct_absorption_percent": 9.3}, "ground_state": {"method": "r²SCAN", "program": "dft", "energy_above_hull_meV_per_atom": 0, "magnetic_order": "none"}, "notes_on_the_results": {"notes": ["Every transition is moved up by 0.64 eV, which makes the least direct gap 1.96 eV, as in HSE06. That is also its band gap.", "The transition across r²SCAN's least direct gap, at the zone-boundary point k = (0, 1, 0), is forbidden or nearly so: its Kane energy 2|p|²/m is under 0.01 eV. The first transition at that point whose mean Kane energy is 1 eV or more lies 1.83 eV higher.", "Direct absorption that is under 1 per μm, but can still matter in a thick piece, begins at the least direct gap of 1.96 eV.", "Some polarisation reaches 1 per μm at 2.56 eV, and at 2.91 eV all of them do, a spread of 0.35 eV. By axis, it is first reached at 2.91 eV along a, 2.59 eV along b and 2.56 eV along c.", "Up to 9 eV, the mean ε₂, smoothed, has a peak of 11 at 5.4 eV.", "Light of 589 nm lies above the direct gap, so the index there is the real part of a complex one, which we haven't tested and which can change fast with the wavelength. The mean index rises by 0.1777 from 656 to 486 nm, for an Abbe number of 9.4, which doesn't count, since the crystal absorbs at or near those wavelengths.", "Sunlight (AM1.5G) offers 15.5 mA/cm² above the band gap of 1.96 eV, of which a film 500 nm thick on a mirror, with no reflection at its front, absorbs 6.2. With only the radiative loss of a perfect absorber with that gap, a film's efficiency would be 9.3%.", "Spin–orbit coupling, which is left out, narrows the least direct gap by 0.41 eV, and may move the onsets by as much. The absorption at 589 nm could then be much stronger. A solar cell's efficiency could be far from this one."]}, "run_times": {"this_property": ["HSE06 single point with band energies (10 atoms, 81 k-points, bands at 5 k-points): 40 s on 16 vCPUs (AMD EPYC).", "r²SCAN single point with independent-particle optics, 2 runs (10 atoms, 80 k-points): 16 s (1 k-point for the optics, 16 empty bands) and 2.0 min (45 empty bands) on 4 vCPUs (AMD EPYC).", "Together these used 20 vCPU-minutes."]}}